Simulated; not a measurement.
{"formula": "CsRb4I5", "space_group": "Immm", "property": "electric field gradients and quadrupole couplings", "method": {"name": "r²SCAN+rVV10", "program": "dft", "known_error": "In our tests on 74 crystals, 83 quadrupole couplings of various elements lay typically 10% from the measured ones, and within 25% four times in five, though small ones can be far off."}, "notes": ["The gradients are for atoms at rest. Vzz is the tensor's principal value of largest size. A coupling is the size of eQVzz/h, for the isotope's tabulated quadrupole moment Q (Stone, IAEA, INDC(NDS)-0833, 2021). A site's number counts its element's sites in the structure's order.", "Spin–orbit coupling is left out, which can move the gradients at and beside I. In our tests it moved some heavy elements' by next to nothing, and Bi's in Bi₂Se₃ by over half.", "The remaining notes are on the crystal's structure and ground state.", "The gap of a halide in r²SCAN+rVV10 is typically 25 to 35% too narrow, by our tests.", "With spin–orbit coupling a gap in r²SCAN+rVV10 is usually too narrow, so it needn't be nearer the real one than the gap without."], "caution": "Some of these results are doubtful; see the notes after them.", "structure": {"cell": {"a": 5.207, "b": 7.393, "c": 26.12}, "sites": [["Cs", "2a", 0, 0, 0], ["Rb", "4i", 0, 0, 0.2031], ["Rb", "4i", 0, 0, 0.3995], ["I", "2d", 0.5, 0, 0.5], ["I", "4j", 0.5, 0, 0.106], ["I", "4j", 0.5, 0, 0.3014]], "relaxed_in": "r²SCAN+rVV10", "starting_structure": "a calculated one from the Alexandria database"}, "values": {"sites": {"Cs": {"Vzz_1e21_V_per_m2": 2.1, "asymmetry": 0.78, "isotope": "133Cs", "quadrupole_coupling_size_MHz": 0.174, "highest_NQR_line_MHz": 0.035}, "Rb1": {"Vzz_1e21_V_per_m2": 0.55, "asymmetry": 0.53, "isotope": "87Rb", "quadrupole_coupling_size_MHz": 1.79, "highest_NQR_line_MHz": 0.936}, "Rb2": {"Vzz_1e21_V_per_m2": 0.165, "asymmetry": 0.84, "isotope": "87Rb", "quadrupole_coupling_size_MHz": 0.534, "highest_NQR_line_MHz": 0.297}, "I1": {"Vzz_1e21_V_per_m2": -3.92, "asymmetry": 0.24, "Vzz_axis": "along b (towards a neighbouring Cs)", "isotope": "127I", "quadrupole_coupling_size_MHz": 65.2, "highest_NQR_line_MHz": 19.3}, "I2": {"Vzz_1e21_V_per_m2": 1.71, "asymmetry": 0.48, "Vzz_axis": "along b (towards a neighbouring Rb)", "isotope": "127I", "quadrupole_coupling_size_MHz": 28.4, "highest_NQR_line_MHz": 8.17}, "I3": {"Vzz_1e21_V_per_m2": -0.32, "asymmetry": 0.47, "Vzz_axis": "along c", "isotope": "127I", "quadrupole_coupling_size_MHz": 5.26, "highest_NQR_line_MHz": 1.52}}}, "ground_state": {"method": "r²SCAN+rVV10", "program": "dft", "energy_above_hull_meV_per_atom": 11, "magnetic_order": "none"}, "notes_on_the_results": {"notes": ["By Löwdin's projections, I1's p orbital along the axis of Vzz holds 1.83 electrons, and the two across it 1.89 each on average; I2's p orbital along the axis of Vzz holds 1.90 electrons, and the two across it 1.87 each on average; I3's p orbital along the axis of Vzz holds 1.92 electrons, and the two across it 1.92 each on average. These counts move charge from anions to cations, so they compare only between sites with like neighbours, and to about 0.03 electron. In our tests an imbalance of under 0.2 electron followed the gradient poorly.", "Where the asymmetry is near 1, Vzz's sign and axis say little."]}, "run_times": {"this_property": ["r²SCAN+rVV10 single point with electric field gradients (10 atoms, 80 k-points): 47 s on 4 vCPUs (Intel Xeon).", "r²SCAN+rVV10 single point (10 atoms, 80 k-points): 65 s on 4 vCPUs (Intel Xeon).", "Together these used 7.5 vCPU-minutes."]}}